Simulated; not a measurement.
{"formula": "Y4SnTe3", "space_group": "I4/mmm", "property": "surface energy and work function", "of": {"face": "(1 0 0)", "termination": "Y4SnTe3, with Y4SnTe3 at 3.07 Å beneath it as cut"}, "method": {"name": "r²SCAN+rVV10 on a slab", "program": "dft", "known_error": "In our r²SCAN tests, work functions were 0.2 eV too low on average and up to 0.7 (37 faces of 16 crystals), and five elements' mean surface energies within 21% of measurement; compounds' are untested."}, "notes": ["The surface stress is rough: in our test on one face of a metal, it went from 0.8 to 1.9 N/m with the mesh and the thickness.", "The cut breaks 7.9 Y–Te (3.08 Å) and 2.6 Y–Sn (3.08 Å) bonds per nm², for the two new faces together.", "The slab is bare and stoichiometric. A learned potential (PET-OMat) chose its cut and starting positions, from which r²SCAN+rVV10 relaxed it. A reconstruction may have been missed, and no other thickness was tried.", "The values leave out spin–orbit coupling."], "values": {"surface_energy_J_per_m2": 0.65, "work_function_eV": 3.19, "tensile_surface_stress_averaged_over_directions_N_per_m": 1.3, "outer_atoms_move_out_from_slab_middle_A": {"Y": {"least": -0.29, "greatest": -0.16}, "Te": 0.2, "Sn": 0.2}}, "structure": {"cell": {"a": 6.15, "c": 12.377}, "sites": [["Y", "4c", 0, 0.5, 0], ["Y", "4e", 0, 0, 0.2422], ["Sn", "2a", 0, 0, 0], ["Te", "2b", 0, 0, 0.5], ["Te", "4d", 0, 0.5, 0.25]], "relaxed_in": "r²SCAN+rVV10", "starting_structure": "a calculated one from the Alexandria database", "slab": {"atoms": 32, "thickness_A": 12.3, "surface_cell": {"a": 6.15, "b": 12.38, "gamma": 90.0}}}, "ground_state": {"method": "r²SCAN+rVV10", "program": "dft", "energy_above_hull_meV_per_atom": 0, "magnetic_order": "none"}, "run_times": {"this_property": ["The learned potential PET-OMat, first guess at the structure, which DFT may not use (8 atoms): 11 s on 4 vCPUs (AMD EPYC).", "The learned potential PET-OMat, screening and relaxations of candidate slabs, 3 runs (at most 112 atoms): from 28 s (1 face) to 63 s (12 faces) on 16 vCPUs (Intel Xeon), summing to 2.2 min.", "r²SCAN+rVV10 relaxation in a fixed cell, 4 runs (cell with vacuum, 4 steps): from 42 s (24 atoms, 36 k-points) to 76 s (48 atoms, 18 k-points) on 16 vCPUs (Intel Xeon), summing to 3.7 min.", "r²SCAN+rVV10 single point, 8 runs: from 23 s (8 atoms, 972 k-points) to 94 s (48 atoms, 36 k-points, cell with vacuum) on 16 vCPUs (Intel Xeon), summing to 6.9 min.", "Together these used 3.4 vCPU-hours.", "These runs were for 4 cuts of its faces together."]}}